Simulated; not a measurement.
{"material": "amorphous Si₆₄P₂₀B₉Al₇ oxide", "family": "silicate glasses and oxynitrides", "design": {"base": "Si", "second": "Al", "second_percent": 7, "third": "B", "third_percent": 9, "fourth": "P", "fourth_percent": 20, "nitrogen": 0}, "nominal_atomic_percent": {"Al": 2.32, "B": 2.98, "O": 66.89, "P": 6.62, "Si": 21.19}, "method": "One cell of this glass, which learned potentials quenched from the melt and DFT then relaxed. One cell's values scatter about the glass's. Springs kept the hot anions from pairing. So fast a quench leaves more disorder than a real glass has, and the composition may really crystallise or unmix. VASP then calculated the cells in r²SCAN+rVV10 at one k-point, without spin. A learned potential proposes how the ions follow a strain or a field, and directions in which it slides are pinned. That can leave one cell's modulus a fifth too high. The moduli are Voigt's averages, an upper bound. Neighbours are counted within 1.32 times the cation's usual distance to its three nearest anions, and their means are over the cations. The mean bond length averages each kind of bond's median. The formation energy is from the elements' crystals and molecules, with no correction. The electrons' responses are plain r²SCAN's. The spectrum is of independent electrons on a finer mesh, with the empty bands raised by HSE06's shift. Tauc's line is fitted where α is 30,000 to 200,000 per cm, and no gap is given where it ends well below the cells' lowest transitions. The index is at 633 nm, from ε∞ in a finite field, with that spectrum's dispersion.", "check_against_measurements": {"summary": "Against measurements on dense films and bulk glasses of oxides and oxynitrides, this method's mean error, and its root-mean-square error in a change, were: density 1% low and 5% (45 cases); Young's modulus 18% low and 21% (29 cases); index 1% high and 3% (34 cases); dielectric constant κ 3% low and 37% (76 cases); Tauc gap 13% low and 23% (31 cases, and 1 with no value). Over amorphous materials of all sorts, they were 1% high and 2% for 50 bond lengths, and 1% high and 13% for 53 coordination numbers. No formation energy or thermal conductivity was compared.", "properties": {"density": {"bar": "met", "least_change_taken_as_resolved": "12%"}, "Young's modulus": {"bar": "missed, with an error in a change of 21% (23% among films), against a bar of 11% and 64% for predicting no change", "least_change_taken_as_resolved": "26%"}, "refractive index": {"bar": "missed, with an error in a change of 4.1% among films, against a bar of 3.5% and 19% for predicting no change", "least_change_taken_as_resolved": "7%"}, "dielectric constant κ": {"bar": "missed, with an error in a change of 37% (45% among films), against a bar of 15% and 90% for predicting no change", "least_change_taken_as_resolved": "45%"}, "Tauc gap": {"bar": "missed, with an error in a change of 23%, against a bar of 9% and 39% for predicting no change", "least_change_taken_as_resolved": "26%"}, "mean bond length": {"bar": "missed, with an error in a change of 2.7% among films, against a bar of 2% and 22% for predicting no change", "least_change_taken_as_resolved": "4%"}, "mean coordination number": {"bar": "missed, with an error in a change of 13% (15% among films), against a bar of 10% and 69% for predicting no change", "least_change_taken_as_resolved": "17%"}}}, "atoms_in_the_cell": {"Al": 2, "B": 3, "O": 67, "P": 7, "Si": 21}, "density_g_per_cm3": 2.205, "youngs_modulus_gpa": 55.726, "mean_coordination": 3.939, "mean_bond_length_angstrom": 1.598, "formation_energy_ev_per_atom": -2.74, "bulk_modulus_gpa": 34.904, "shear_modulus_gpa": 22.581, "failures": [], "structure_from_the_learned_potential": {"cubic_cell_side_angstrom": 11.371, "positions_angstrom": {"Al": [[1.171, 9.742, 9.266], [10.489, 4.157, 5.327]], "B": [[3.34, 8.448, 10.401], [0.967, 8.803, 4.013], [3.812, 10.629, 0.181]], "O": [[11.141, 9.913, 10.225], [1.386, 8.999, 5.306], [2.043, 4.761, 2.377], [10.144, 2.87, 4.211], [2.783, 2.277, 1.486], [8.172, 10.133, 6.145], [0.075, 1.664, 8.451], [2.618, 2.81, 4.254], [3.781, 2.834, 10.362], [0.243, 6.357, 1.545], [6.266, 10.641, 10.47], [4.624, 3.992, 8.066], [2.405, 10.961, 6.61], [0.003, 11.079, 5.721], [4.549, 10.925, 8.225], [4.107, 9.703, 10.52], [1.095, 4.029, 8.79], [7.978, 1.085, 10.103], [8.834, 6.219, 11.071], [5.821, 1.92, 8.952], [6.219, 5.819, 10.285], [5.328, 2.696, 1.133], [7.277, 0.354, 1.116], [4.568, 5.193, 0.841], [0.688, 9.439, 7.603], [1.415, 9.551, 2.986], [3.88, 7.347, 10.973], [10.945, 4.057, 2.161], [4.187, 0.536, 0.06], [6.889, 10.072, 8.226], [11.169, 6.21, 9.835], [2.14, 11.166, 9.257], [9.336, 10.511, 8.359], [9.644, 1.903, 1.884], [4.815, 6.905, 4.169], [7.807, 0.877, 7.452], [3.353, 1.753, 7.962], [9.015, 5.693, 8.459], [9.606, 6.439, 2.959], [5.437, 4.423, 3.161], [10.292, 8.485, 1.553], [10.175, 3.828, 9.852], [7.172, 4.624, 1.101], [3.113, 4.722, 6.028], [8.635, 10.218, 10.919], [3.964, 9.403, 3.612], [2.827, 0.418, 3.279], [6.827, 7.808, 6.735], [5.199, 8.455, 8.776], [3.16, 10.091, 1.225], [0.618, 1.856, 2.858], [4.464, 8.66, 6.125], [0.711, 4.685, 4.973], [9.303, 5.363, 5.4], [0.152, 7.72, 3.722], [9.328, 8.16, 9.371], [1.355, 2.835, 6.571], [8.045, 3.216, 8.409], [6.423, 9.033, 4.457], [4.566, 6.428, 7.454], [0.935, 4.466, 0.106], [8.808, 7.929, 4.98], [7.255, 6.09, 3.944], [5.677, 4.865, 5.698], [6.387, 7.13, 0.865], [2.172, 8.436, 9.827], [10.47, 3.715, 7.228]], "P": [[0.801, 4.878, 1.639], [7.527, 11.301, 11.132], [10.588, 2.556, 2.764], [1.015, 10.201, 6.31], [8.058, 10.726, 7.551], [10.717, 7.385, 2.396], [0.493, 2.905, 7.828]], "Si": [[1.99, 3.82, 5.342], [5.768, 5.573, 4.235], [5.274, 7.845, 7.282], [8.757, 6.426, 4.364], [9.345, 4.118, 8.482], [2.239, 1.895, 2.969], [5.434, 10.015, 9.208], [4.363, 2.632, 8.862], [7.388, 1.8, 8.779], [0.2, 4.653, 10.056], [9.666, 9.692, 9.79], [7.33, 5.946, 0.162], [4.878, 8.496, 4.549], [4.498, 4.968, 6.805], [3.056, 0.155, 8.019], [9.59, 6.627, 9.686], [5.115, 6.457, 11.369], [7.54, 8.701, 5.568], [2.858, 10.254, 2.81], [3.998, 2.101, 0.435], [5.65, 4.208, 1.576]]}}, "structure_relaxed_by_dft": {"cubic_cell_side_angstrom": 11.396, "positions_angstrom": {"Al": [[1.172, 9.807, 9.264], [10.509, 4.135, 5.349]], "B": [[3.342, 8.478, 10.388], [0.953, 8.84, 4.01], [3.833, 10.656, 0.176]], "O": [[11.17, 9.954, 10.234], [1.337, 9.08, 5.308], [2.051, 4.746, 2.376], [10.181, 2.851, 4.224], [2.788, 2.264, 1.496], [8.176, 10.135, 6.185], [0.113, 1.664, 8.482], [2.608, 2.793, 4.27], [3.763, 2.837, 10.379], [0.247, 6.351, 1.587], [6.273, 10.665, 10.509], [4.624, 4.019, 8.091], [2.461, 10.976, 6.615], [0.086, 11.234, 5.72], [4.597, 10.957, 8.239], [4.121, 9.731, 10.534], [1.098, 4.038, 8.824], [7.987, 1.064, 10.12], [8.834, 6.233, 11.085], [5.834, 1.953, 8.999], [6.219, 5.833, 10.289], [5.32, 2.715, 1.123], [7.307, 0.347, 1.115], [4.561, 5.217, 0.825], [0.672, 9.551, 7.598], [1.437, 9.546, 2.97], [3.879, 7.372, 10.961], [10.978, 4.056, 2.192], [4.197, 0.543, 0.053], [6.929, 10.058, 8.29], [11.188, 6.219, 9.878], [2.176, 11.209, 9.259], [9.358, 10.534, 8.375], [9.67, 1.913, 1.888], [4.83, 6.923, 4.191], [7.785, 0.85, 7.483], [3.393, 1.763, 7.959], [9.046, 5.696, 8.481], [9.636, 6.44, 2.991], [5.422, 4.452, 3.157], [10.301, 8.461, 1.55], [10.201, 3.831, 9.877], [7.162, 4.646, 1.097], [3.126, 4.717, 6.03], [8.636, 10.229, 10.921], [3.975, 9.418, 3.622], [2.813, 0.398, 3.287], [6.823, 7.823, 6.752], [5.198, 8.472, 8.795], [3.196, 10.112, 1.228], [0.615, 1.858, 2.853], [4.471, 8.692, 6.138], [0.706, 4.667, 4.992], [9.322, 5.339, 5.413], [0.139, 7.749, 3.728], [9.364, 8.178, 9.389], [1.373, 2.851, 6.612], [8.087, 3.197, 8.429], [6.439, 9.047, 4.468], [4.552, 6.45, 7.449], [0.91, 4.466, 0.127], [8.819, 7.916, 5.015], [7.27, 6.086, 3.954], [5.688, 4.877, 5.714], [6.383, 7.154, 0.843], [2.179, 8.491, 9.799], [10.505, 3.705, 7.256]], "P": [[0.799, 4.874, 1.659], [7.541, 11.314, 11.157], [10.612, 2.552, 2.775], [1.037, 10.295, 6.309], [8.066, 10.73, 7.589], [10.734, 7.382, 2.412], [0.51, 2.907, 7.862]], "Si": [[1.994, 3.813, 5.362], [5.776, 5.583, 4.247], [5.269, 7.864, 7.297], [8.771, 6.415, 4.389], [9.375, 4.118, 8.502], [2.235, 1.882, 2.976], [5.455, 10.03, 9.238], [4.372, 2.654, 8.882], [7.396, 1.797, 8.805], [0.201, 4.661, 10.091], [9.693, 9.714, 9.808], [7.33, 5.965, 0.15], [4.892, 8.516, 4.565], [4.503, 4.982, 6.818], [3.102, 0.163, 8.022], [9.611, 6.641, 9.711], [5.111, 6.481, 11.368], [7.553, 8.71, 5.585], [2.874, 10.262, 2.806], [3.994, 2.106, 0.43], [5.637, 4.23, 1.573]]}}, "run_times": ["melt and quench on the learned potential PET-MAD-S 1.6 (with VASP's single points, to correct its pressure), 6 runs (99 to 103 atoms): 8,040 to 12,022 s each on 4 vCPUs (AMD EPYC).", "r²SCAN+rVV10 relaxation in VASP, 6 runs (99 to 103 atoms): 195 to 684 s each on 16 vCPUs (AMD EPYC, Intel Xeon).", "r²SCAN response to a field in VASP, 4 runs (99 to 103 atoms): 1,130 to 1,933 s each on 16 vCPUs (AMD EPYC).", "r²SCAN+rVV10 force constants in VASP, 4 runs (99 to 103 atoms): 431 to 839 s each on 16 vCPUs (AMD EPYC, Intel Xeon).", "r²SCAN+rVV10 elastic constants in VASP, 6 runs (99 to 103 atoms): 913 to 1,209 s each on 16 vCPUs (AMD EPYC).", "HSE06 levels in VASP, 4 runs (99 to 103 atoms): 103 to 301 s each on 16 vCPUs (AMD EPYC, Intel Xeon).", "r²SCAN optical spectrum in VASP, 4 runs (99 to 103 atoms): 447 to 717 s each on 16 vCPUs (AMD EPYC).", "r²SCAN response to a field in VASP (again, by damped steps, as the Born charges had missed their sum rule) (99 atoms): 1,089 s on 16 vCPUs (Intel Xeon)."]}